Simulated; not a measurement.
{"material": "amorphous In₉₃Si₇ oxide", "nominal_atomic_percent": {"In": 36.69, "O": 60.55, "Si": 2.76}, "how_its_cells_were_made": "The learned potential PET-MAD-S 1.6 cooled 6 melts of about 99 atoms (starting temperature 3300 to 3500 K) at 72 to 76 K/ps, with its pressure corrected to DFT's, to 45% of their starting temperature, and then to 300 K in a few ps. VASP, in r²SCAN+rVV10 without spin, then relaxed each glass's atoms and volume at 0 K. Springs kept the hot anions from pairing. So fast a quench leaves more disorder than a real glass has, and the composition may really crystallise or unmix.", "cells": 6, "density": {"method": "The volume that VASP's r²SCAN+rVV10 gave after the learned potential's quench.", "known_error": "It was 4% from the measured density (root mean square) in 45 oxide glasses and dense films.", "g_per_cm3": 6.58}, "thermal_conductivity": {"method": "Calculated by the harmonic theory of Allen and Feldman, in r²SCAN+rVV10 without spin, by our plane-wave PAW DFT code. That relaxed each cell's atoms again at its volume, to 0.003 eV/Å, and found its force constants by perturbation theory, at 500 eV and Γ. They were interpolated to 4×4×4 wavevectors, with the long-ranged forces of the Born charges. A mode's diffusivity sums its couplings to the others by the heat flux, and we gave that sum's delta function a Gaussian's standard deviation of 1 meV, which is four spacings of the lower half of the modes. The modes have Bose–Einstein statistics, and the structure is frozen at every temperature. Anharmonicity, the long free paths of sound waves, any electrons' heat and a film's interfaces are left out.", "known_error": "It usually reads low, and it failed its check on films. For about 55 bulk oxide glasses at room temperature, it gave a median 0.8 of the measured value, and 0.65 to 1.1 for eight in ten. About a quarter of those were measured as diffusivities, which we multiplied by our own heat capacities. For 19 oxide and nitride films the median was 0.8 too, but that range was 0.5 to 1.6, and it predicted the changes between one laboratory's films no better than assuming none. In–Zn and In–Ga–Zn oxides read 0.45 to 0.75, and no oxide of Hf or Zr could be checked. Other temperatures are nearly unchecked, and the cold values can be much lower still, as Si₃N₄'s was at 100 K.", "numerical_tests": "In tests on three to fourteen oxide cells each, other k-points, a higher cutoff or HSE06 moved the value at 300 K by under 2%. Twice the atoms moved Al₂O₃'s by 2%, and SiO₂'s by −1 ± 8%. VASP's force constants, with our own sum, agreed within 3% in two cells.", "at_300_k_w_per_m_k": 0.743, "its_standard_error_over_the_cells": 0.007, "by_cell_at_300_k_w_per_m_k": {"1": 0.731, "2": 0.729, "3": 0.752, "4": 0.761, "5": 0.759, "6": 0.724}, "thermal_diffusivity_at_300_k_mm2_per_s": 0.305, "by_temperature_w_per_m_k": {"100 K": 0.426, "150 K": 0.554, "200 K": 0.642, "250 K": 0.702, "300 K": 0.743, "400 K": 0.791, "500 K": 0.818, "600 K": 0.833}}, "minimum_thermal_conductivity": {"method": "Cahill and Pohl's formula, for comparison, with the speeds of sound from Voigt's averages of VASP's r²SCAN+rVV10 elastic constants. For those a learned potential proposed how the ions follow a strain.", "known_error": "For about 75 oxides and nitrides, the value at 300 K was a median 1.0 times the measured one, and 0.7 to 1.6 for eight in ten. Such cells' Young's moduli average about a fifth under the measured ones, so the speeds are probably a tenth low.", "longitudinal_and_transverse_speeds_km_per_s": [4.96, 2.5], "at_300_k_w_per_m_k": 0.89, "at_high_temperature_w_per_m_k": 0.99}, "thermodynamics": {"method": "Our harmonic sums over the same r²SCAN+rVV10 modes of our DFT code, at constant volume.", "known_error": "They weren't checked against measurements. They leave out anharmonicity, expansion, the glass transition and the configurational entropy.", "heat_capacity_j_per_g_k": {"100 K": 0.169, "150 K": 0.243, "200 K": 0.3, "250 K": 0.341, "300 K": 0.371, "400 K": 0.408, "500 K": 0.429, "600 K": 0.442}, "vibrational_entropy_at_300_k_j_per_k_and_mole_of_atoms": 21.9, "zero_point_energy_mev_per_atom": 63.4}, "vibrations": {"method": "Our sums over the same harmonic r²SCAN+rVV10 modes and Allen–Feldman diffusivities of our DFT code, with the cells pooled. A participation ratio is 1 where all atoms share a mode's energy equally.", "known_error": "They weren't checked against measurements. In four cells of various glasses, VASP's wavenumbers agreed within about 5 cm⁻¹ (root mean square). So small a cell describes the lowest band poorly, and overstates a localised mode's participation ratio.", "columns": ["per cent of the modes", "their mean diffusivity in mm²/s", "per cent of the conductivity at 300 K", "their mean participation ratio at Γ", "per cent of the infrared intensity at Γ, by the Born charges of every cell"], "by_wavenumber_per_cm": {"0 to 100": [11.8, 0.513, 25.1, 0.26, 1.3], "100 to 200": [22.0, 0.381, 33.8, 0.33, 7.6], "200 to 300": [15.4, 0.223, 12.9, 0.34, 14.0], "300 to 400": [12.8, 0.227, 9.7, 0.27, 22.2], "400 to 500": [13.2, 0.252, 9.6, 0.27, 26.1], "500 to 600": [13.0, 0.221, 7.0, 0.24, 13.1], "600 to 700": [7.5, 0.107, 1.7, 0.12, 4.0], "700 to 800": [0.7, 0.012, 0.0, 0.03, 0.8], "800 to 900": [1.8, 0.024, 0.0, 0.04, 3.9], "900 to 1000": [1.6, 0.05, 0.1, 0.04, 5.6], "1000 to 1100": [0.3, 0.039, 0.0, 0.03, 1.1], "1100 to 1200": [0.1, 0.01, 0.0, 0.02, 0.2]}}, "dielectric_response": {"method": "Perturbation theory in r²SCAN+rVV10 by our DFT code, on a shifted 2×2×2 mesh, with the ions' part from the harmonic modes at Γ. One soft mode can dominate that part in a cell, so these are medians over every cell.", "known_error": "These weren't themselves checked against measurements. In 356 oxide cells both constants were a median 2% above those of a method in VASP, whose static constant erred by about 25% against measured oxides. That one was 1.6 to 1.8 times too high for five of nine films with much La or Zr, and only 0.4 to 0.6 of the four highest measured constants, those of Nb₂O₅, SrTa₂O₆, LaLuO₃ and a bismuth borate.", "electronic_dielectric_constant": 4.33, "static_dielectric_constant": 14.5, "mean_born_charges_e": {"In": 3.25, "O": -2.12, "Si": 3.24}}, "run_times": ["r²SCAN+rVV10 relaxation, perturbation theory with a field and Allen–Feldman sums in our DFT code, 6 runs (99 to 101 atoms): 512 to 771 s each on 16 vCPUs (AMD EPYC)."]}